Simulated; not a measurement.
{"formula": "LaRh2Ge2", "space_group": "I4/mmm", "property": "barrier to an atom's migration", "of": {"atom": "Ge", "mechanism": "interstitial", "path": "the easiest that leads in all three directions"}, "method": {"name": "r²SCAN in a supercell, on paths from nudged elastic bands in the learned potential PET-MAD", "program": "Our DFT code, with UPET 0.3.1 and ASE 3.30 for the paths", "known_error": ""}, "notes": ["The barrier is the least energy, above the lowest form of one isolated interstitial, at which the hops that were found join into one network in three directions. The energy to make the interstitial, its binding to other defects, and zero-point motion are left out.", "The supercell has 45 atoms and repeats every 10.4 Å, with the crystal's lattice held. The interstitial is neutral, since the crystal is a metal.", "The potential's own figures and the hops' lengths come from structures that the learned potential PET-MAD relaxed and DFT didn't. The potential was trained on r²SCAN.", "The limiting hop is that of DFT's path, and needn't be the one that sets the potential's own barrier.", "The search follows a limited number of forms and hops, and can miss a lower path.", "Fixed settings of the search for hops, unless a run says otherwise: BFGS relaxes the defect's forms to 0.015 eV/Å or for 150 steps, whichever comes first. Each hop is first relaxed halfway along, in up to 5 of the roomiest ways past the atoms in between. Only hops that may bear on a barrier, and a few more, get a band, by one of those ways. Another way gets one only if its middle lies below that band's top, so a lower way can be missed. A band starts with 5 to 9 images between its ends, and has springs of 1 eV/Å² and the improved tangent. FIRE moves it to 0.3 eV/Å or for 25 steps, and then, with its top image climbing and looser limits for the others, to 0.04 eV/Å or for 80 steps. A band that passes a resting place is split there. A top image that hasn't settled is then moved on its own, by BFGS. A hop is given up if its ends relax to other places, if over 0.12 eV/Å is left on its top image, or if an atom jumps over 2.2 Å between images. In a larger cell BFGS relaxes each form and saddle to 0.01 eV/Å or for 110 steps, with a saddle kept from moving along its unstable mode, or along its band if none is found. It counts as lost there if its fastest atom's distance to one of its 4 nearest neighbours changes by over 0.3 Å. Any band still running 120 minutes into the search is stopped, and so is any relaxation at 180 minutes.", "Fixed settings of the denser bands in PET-MAD: up to 12 hops that still have no saddle, and may decide the easiest path or the barrier that was asked for, get such bands from two starts, and keep the lower. Those have 7 to 35 images between their ends, whatever number the run has set, and springs of 5 eV/Å². FIRE moves them whole for up to 250 steps, and only then do their top images climb, by BFGS. They are given up 220 minutes into the search, and in this potential the search's other two limits on time are 180 minutes longer than usual.", "Fixed settings of DFT's correction of a hop: it takes up to 10 quasi-Newton steps, which start from the potential's force constants and move no atom over 0.2 Å. They end once the next is predicted to change the energy by under 0.02 eV, or 0.06 after the last that is allowed, and that change is added. A saddle whose first forces reach 0.15 eV/Å (rms) is also tested by a step off it, if any step is left."], "caution": "Some of these results are doubtful; see the notes after them.", "values": {"barrier_in_all_three_directions_eV": 0.79, "hops_calculated_in_DFT": [{"between": "form B and form B", "atoms_move_by_Å": [1.28, 1.28, 1.22], "saddle_above_the_lowest_form_eV": 0.63}, {"between": "form A and form B", "atoms_move_by_Å": [2.08, 1.64, 1.28], "saddle_above_the_lowest_form_eV": 0.74}, {"between": "form B and form B", "atoms_move_by_Å": [1.52, 1.28, 1.28], "saddle_above_the_lowest_form_eV": 0.74}, {"between": "form B and form B", "atoms_move_by_Å": [1.77, 1.28, 1.28], "saddle_above_the_lowest_form_eV": 0.74}, {"between": "form A and form B", "atoms_move_by_Å": [2.08, 1.64, 1.28], "saddle_above_the_lowest_form_eV": 0.74}, {"between": "form B and form B", "atoms_move_in_step": false, "atoms_move_by_Å": [2.46, 0.99, 0.99], "saddle_above_the_lowest_form_eV": 0.79}, {"between": "form D and form D", "length_Å": 3.11, "saddle_above_the_lowest_form_eV": 0.79}, {"between": "form B and form D", "atoms_move_by_Å": [1.3, 0.99], "saddle_above_the_lowest_form_eV": 0.79}, {"between": "form A and form D", "length_Å": 2.08, "saddle_above_the_lowest_form_eV": 0.91}, {"between": "form A and form B", "atoms_move_by_Å": [2.1, 0.99], "saddle_above_the_lowest_form_eV": 0.92}, {"between": "form A and form B", "atoms_move_by_Å": [1.79, 0.99], "saddle_above_the_lowest_form_eV": 0.92}, {"between": "form A and form A", "length_Å": 1.31, "direction": "along ⟨221⟩", "saddle_above_the_lowest_form_eV": 0.92}, {"between": "form B and form D", "atoms_move_by_Å": [2.64, 0.99], "saddle_above_the_lowest_form_eV": 0.93}], "energy_above_the_lowest_form_eV": {"form A": 0.0, "form B": 0.16, "form C": 0.54, "form D": 0.78}, "neighbours_of_the_atom_that_moves_farthest": {"at_the_limiting_saddle": "4 Rh at 2.32 to 2.41 Å and 2 Ge at 2.40 to 2.73 Å", "nearest_other_atom_there": "La at 2.63 Å", "nearest_Rh_there_had_they_not_moved": "2.04 to 2.37 Å"}, "by_the_learned_potential_alone": {"barrier_in_all_three_directions_without_size_correction_eV": 0.69, "energies_along_the_limiting_hop_without_size_correction_eV": [0.22, 0.16, 0.07, 0.13, 0.03, 0.06, 0.06, 0.04, 0.05, 0.06, 0.06, 0.26, 0.05, 0.11, 0.53, 0.64, 0.71, 0.7, 0.69, 0.75, 0.64, 0.36, 0.22, 0.12, 0.07, 0.04, 0.01, 0.01, 0.01, 0.01, 0.01, 0.01, 0.05, 0.08, 0.12, 0.19, 0.21], "limiting_hop_bows_by_Å": 1.1}}, "structure": {"cell": {"a": 4.19, "c": 10.648}, "sites": [["La", "2a", 0, 0, 0], ["Rh", "4d", 0, 0.5, 0.25], ["Ge", "4e", 0, 0, 0.3714]], "relaxed_in": "r²SCAN", "starting_structure": "a calculated one from the Materials Project"}, "ground_state": {"method": "r²SCAN", "program": "our DFT code", "energy_above_hull_meV_per_atom": 0, "magnetic_order": "none"}, "repeats": [{"of": "a search for hops corrected by DFT", "report": ["The barrier for interstitial Ge isn't settled in VASP, since a calculation of the supercell couldn't be completed."]}], "notes_on_the_results": {"notes": ["As the potential relaxes it in this supercell, without DFT, the interstitial can rest in several forms. Form A is at (0.00, 0.33, 0.29), with 3 Rh at 2.31 to 2.49 Å and 1 Ge at 2.33 Å (1 atom of Rh has moved 1.5 Å). Form B, which is 0.22 eV higher, is a pair of Ge atoms 2.26 Å apart, in place of one on a site of Ge. Form C, which is 0.36 eV higher, is at (0.00, 0.50, 0.00), with 2 Rh at 2.54 Å, 4 Ge at 2.60 Å and 2 La at 2.66 Å. Form D, which is 0.68 eV higher, is at (0.49, 0.49, 0.33), with 4 Rh at 2.35 to 2.43 Å, 2 Ge at 2.48 to 2.79 Å and 1 La at 2.59 Å.", "The path passes a resting place that DFT didn't calculate, and that the potential, on a structure that it alone relaxed, puts within 0.03 eV of the lowest form. If DFT had it lower than that form, the barrier would be higher by the difference.", "The barrier isn't corrected for the strain between the defect and its periodic copies, which is often worth 0.1 eV. The potential's correction, from a cell of 270 atoms (17.8 Å), wasn't applied, since not every form and saddle could be followed into that cell. The potential's own barrier is about the same in both cells, at 0.69 and 0.66 eV.", "In the potential, and before any correction for the cell's size, the limiting hop has a resting place on the way, 0.70 eV below the saddle.", "On the potential's interstitial and saddle, r²SCAN found forces of 0.12 eV/Å (rms). Relaxing them in r²SCAN moved atoms by up to 0.08 Å. That took 2 steps for the interstitial and 1 step for the saddle.", "Of 34 candidate hops, the potential has a finished band for 23. The search dropped 7 of the 34 beforehand, for lying over about 5 eV halfway or for sliding to another resting place. With no correction for the cell's size, it has the limiting hop's top at 0.75 eV. The lowest hops that this calculation left to the potential are one from form A to form B, in which 2 atoms move together, by 1.09 and 0.99 Å, with its top at 0.21 eV; one from form A to form A, of 1.41 Å along a, at 0.52 eV; one from form A to form A, in which 2 atoms move together, by 1.64 and 1.64 Å, at 0.82 eV. Those with no finished band include one from form B to form B, in which 3 atoms move, by 1.78, 0.99 and 0.99 Å, whose roughly relaxed middle lies at 0.90 eV.", "The easiest path, which crosses the crystal in the ab plane, takes 0.40 eV with a size correction, by a calculation that rests partly on structures which only the potential relaxed.", "In the supercell the potential has 0.52 eV for the saddle that limits its own easiest path, and on the same structures, with no atom moved, a second potential, PET-OMat, has 0.40 eV.", "The remaining notes are on the crystal's structure and ground state.", "Learned potentials relaxed some other structures of this formula and put them higher, and DFT didn't calculate them, so one may still be lower."]}, "run_times": {"this_property": ["The learned potential PET-MAD, relaxations and nudged elastic bands for an interstitial's hops, then single points of the smaller cell in PET-OMat (46 atoms, at least 23 paths, minima and saddles relaxed again with 271 atoms): 97 min on 16 vCPUs (AMD EPYC).", "The learned potential PET-MAD, finite-difference Hessian to precondition DFT's steps, 17 runs (46 atoms): 34 to 50 s each on 4 vCPUs (AMD EPYC), summing to 12 min.", "Our DFT code, r²SCAN single point, 65 runs (46 atoms, 4×4×4 k-mesh): 33 s to 2.0 min each on 16 vCPUs, summing to 90 min.", "Together these used 51 vCPU-hours."]}}